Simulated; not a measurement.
{"formula": "Rb2AgI3", "space_group": "Pnma", "property": "Bader charges", "method": {"name": "r²SCAN+rVV10, with Bader's analysis of the density", "program": "our DFT code", "known_error": "In our tests on over 100 crystals, our DFT code's and VASP's mean charges of an element differed by 0.01 e in the median, and by about 0.3 e at most, in perchlorates, where our DFT code's match a calculation with all the electrons."}, "notes": ["Sites are numbered by element in the order of the structure's list, and are given only where an element's atoms differ by 0.05 e or more.", "A Bader charge is not an oxidation state: in a salt it's usually smaller, and in an alloy it also counts how the atoms share the space.", "Our own script averages the atoms' charges, and gives any maximum of the density on a bond between two like atoms of a non-metal or metalloid to those atoms.", "The values leave out spin–orbit coupling.", "The remaining notes are on the crystal's structure and ground state.", "r²SCAN+rVV10 puts Cu's and Ag's filled d levels too high, so such a compound's gap is typically 1 to 2 eV too narrow, and can close.", "With spin–orbit coupling a gap in r²SCAN+rVV10 is usually too narrow, so it needn't be nearer the real one than the gap without."], "caution": "The crystal's structure or ground state is in some doubt; see the notes after the results.", "values": {"mean_charges_e": {"Rb": 0.83, "Ag": 0.3, "I": -0.65}, "charges_of_unlike_sites_e": {"I1": -0.69, "I2": -0.68, "I3": -0.59}, "mean_basin_volumes_Å3": {"Rb": 29.2, "Ag": 25.0, "I": 52.3}}, "structure": {"cell": {"a": 10.134, "b": 4.869, "c": 19.846}, "sites": [["Rb", "4c", 0.0755, 0.25, 0.2104], ["Rb", "4c", 0.2541, 0.25, 0.9585], ["Ag", "4c", 0.1362, 0.25, 0.6365], ["I", "4c", 0.1925, 0.25, 0.7771], ["I", "4c", 0.3847, 0.25, 0.5706], ["I", "4c", 0.498, 0.25, 0.1016]], "relaxed_in": "r²SCAN+rVV10", "starting_structure": "a measured one from the Crystallography Open Database"}, "ground_state": {"method": "r²SCAN+rVV10", "program": "our DFT code", "energy_above_hull_meV_per_atom": 0, "magnetic_order": "none"}, "notes_on_the_results": {"notes": ["The remaining notes are on the crystal's structure and ground state.", "The ground state's band edges weren't searched for again with spin–orbit coupling, so its gap with that may be too wide."]}, "run_times": {"this_property": ["Our DFT code, r²SCAN+rVV10 single point with Bader charges (24 atoms, 42 k-points): 30 s on 16 vCPUs (AMD EPYC)."]}}